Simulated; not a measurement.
{"property": "formation energy and charge levels of a defect in a 2D semiconductor or insulator", "host": "monolayer MoTe₂ (2H)", "formula": "MoTe2", "defect": "C on a site of Te beside a vacancy on a site of Te in the same plane of atoms", "symbol": "C_Te–v_Te", "series": ["Atoms on a site of Te, beside a vacancy on a site of Te in the same plane of atoms, in monolayer MoTe₂, with what is put in changing", "Monolayers with C on the site of an anion beside a vacancy on the site of an anion in the same plane of atoms, with the host changing"], "method": "Plane-wave PAW DFT in our DFT code, on a free-standing monolayer that repeats only in its plane, with no symmetry and no vibrations. r²SCAN+rVV10 made 101 rough relaxations in a cell of 36 sites at one k-point, from different sites, remade bonds, random moves and net spins, and from the lowest neutral shapes among 120 relaxations in the learned potential PET-MAD and in another. r²SCAN+rVV10 relaxed the lowest few at each charge in the main cell of 108 sites at Γ, and HSE06, which has no dispersion here, relaxed the lowest few of those, and each charge's shape at the next. r²SCAN+rVV10 also tried HSE06's lowest. rev-vdW-DF2 relaxed only r²SCAN+rVV10's lowest, or failing that HSE06's. Each of these three functionals has its own lattice, which is held. Forces were brought under 0.025 eV/Å. The charges from −2 to +2 were tried. The screened hybrid is a single point on HSE06's structure. It is r²SCAN with a share of exact exchange that follows the sheet's calculated screening, from 5% at short range to 100% at long range. Spin–orbit coupling is only in the values that name it, which are single points with any moment along the normal. Each listed charge's lowest state in the main cell was tested by our DFT code's search for lower electronic states. A charged cell is corrected to a lone defect by our own form of the dielectric-slab correction (after Komsa and others, Phys. Rev. X 4, 031044), with r²SCAN+rVV10's static polarisabilities and the far atoms' potentials.", "lab_check_and_known_error": "This kind missed its lab check for levels, sites and ionisation energies, and passed it for the type of doping. The levels were measured by tunnelling in Mo and W dichalcogenides on substrates, while these sheets are free, and are themselves uncertain by 0.1 to 0.35 eV. With spin–orbit shifts added, HSE06's one-electron levels missed 21 measured depths by 0.30 eV on average (14% of the gap, against a mark of 10%), mostly by being shallower, and ordered 87% of clearly different pairs rightly. Its charge transition levels missed 12 by 0.29 eV (15%), the screened hybrid's by 0.27 (14%), and both ordered only 55% rightly. HSE06 had the measured type of doping in 24 of 26 cases, and the site, shape or spin in 10 of 14, some of them measured on thicker crystals, and two hosts' ionisation energies missed by 3% on average. Before doubtful measurements were set aside those were 25 of 29, 10 of 15 and, for three hosts, 6%. No formation energy was checked against a measurement. In r²SCAN+rVV10, and mostly in Mo and W dichalcogenides, a cell about twice as large moved formation energies and levels by 0.02 eV on average (under 1% of the mean energy or gap), though a shallow carrier's can move by 0.2. In that functional VASP repeated 49 formation energies to 0.02 eV on average (0.7% of their mean size), and 99 levels to under 0.01 eV (0.3% of the gap). In 59 cases from across this kind, a search with three times the starts found an HSE06 state that was over 0.1 eV lower (4% of a typical gap) at 10 of 195 charges, by up to 0.85 eV, though at none in a Mo or W dichalcogenide.", "definitions": "A defect counts as named while its guests stay near their sites and no other atom leaves its own by most of a bond. Other defects of the same atoms, such as swaps, weren't searched in full. Charge transition levels are thermodynamic, between the lowest shapes and spins found at each charge, and include the weakly screened energy of charging a sheet in vacuum. Of the band gaps, only the screened hybrid's and G₀W₀'s have that energy too, so a level just beyond another method's edge (a negative depth) can be inside a free sheet's gap. The screened hybrid's depths can be a few tenths of an eV too large, as its gap is mostly wider than G₀W₀'s and lacks spin–orbit coupling. A substrate or a dielectric would narrow the gap, and make donors and acceptors shallower. A carrier spreads over the cell if its mean weight on the outer half of the atoms is over 60% of that on all. A charge that is only such a carrier isn't counted, and a method that doesn't hold a charge has no value for its levels. A defect that is positive at mid-gap acts as a donor, and one that is negative as an acceptor, while a neutral one may still be a deep trap. There two charges are given where a level lies within 0.1 eV, and a neutral defect's spread carrier counts as given up. The screening length is 2π times the in-plane polarisability. One-electron levels are Kohn–Sham eigenvalues above that method's valence band, aligned by the far atoms with no charge correction. They're among the ten bands on either side of the last filled one, less those that spread over the cell. Without spin or spin–orbit coupling each holds two electrons. HSE06's solid reservoirs have r²SCAN+rVV10's cells, which are scaled to its own minimum unless they hold layers, chains or molecules. In a limit that is rich in one of the host's elements, the monolayer sets the other's, and no further compound is considered. A method in which the monolayer is unstable against its elements has no such limits. Heights count from the bent sheet, and nearest atoms are in Å from the defect's middle, with z along the normal. Moments are Hirshfeld's. A small v is a vacancy.", "notes": ["C_Te–v_Te(-1) has opposed moments in HSE06, which favours them, so it may be a broken-symmetry stand-in for the true spin state. Its largest moment is 0.9 μB there, and 0.6 in r²SCAN+rVV10.", "C_Te–v_Te(-2) has opposed moments in HSE06, which favours them, so it may be a broken-symmetry stand-in for the true spin state. Its largest moment is 0.9 μB there, and 0.0 in r²SCAN+rVV10.", "In HSE06 the level to the charge +2 lies well inside the valence band, and isn't listed.", "In the screened hybrid the charge -2 isn't listed as stable, since it's the lowest only at Fermi levels where the perfect sheet itself traps carriers, or within 0.05 eV of those."], "host_values": {"lattice_constants_Å": {"HSE06": [3.512], "r²SCAN+rVV10": [3.54], "rev-vdW-DF2": [3.538]}, "bonds_in_HSE06_Å": {"Mo–Te": [2.7]}, "band_gap_eV": {"HSE06": 1.57, "screened hybrid": 1.9, "r²SCAN+rVV10": 1.17, "rev-vdW-DF2": 1.11, "r²SCAN+rVV10 with spin–orbit coupling": 1.04, "G₀W₀ from r²SCAN, on HSE06's structure": 1.67}, "valence_band_from_the_vacuum_eV": {"HSE06": -5.22, "screened hybrid": -5.4, "r²SCAN+rVV10": -5.08, "rev-vdW-DF2": -5.08, "r²SCAN+rVV10 with spin–orbit coupling": -4.95}, "static_screening_length_in_r²SCAN+rVV10_Å": 67.6, "carriers_trapped_by_the_perfect_sheet": {"about": "In the same cells and methods, the sheet with no defect was searched for a pair of holes or of electrons that traps itself, from joined atoms and broken bonds, and in HSE06 for a single carrier, from a few distortions. A positive depth means that they are lower trapped than in the band, and a negative one that the state is metastable. No barrier to trapping was calculated, and none of this was checked against a measurement.", "states": [{"carriers": "an electron", "structure_in_HSE06": "No bond is made or broken. The largest moment is 0.78 μB, on Mo.", "transition": "(0/-1)", "below_the_conduction_band_eV": {"HSE06": -0.06, "screened hybrid": 0.02}}, {"carriers": "two electrons", "structure_in_HSE06": "No bond is made or broken. The largest moment is 0.80 μB, on Mo.", "transition": "(0/-2)", "below_the_conduction_band_eV": {"HSE06": -0.33, "screened hybrid": -0.24}}]}, "formation_energy_eV_per_formula_unit": {"HSE06": -1.0, "r²SCAN+rVV10": -0.66, "rev-vdW-DF2": -0.53}}, "formation_energy_when_neutral_eV": {"from graphite and solid Te (P3_121)": {"HSE06": 5.29, "r²SCAN+rVV10": 5.04, "rev-vdW-DF2": 4.7}, "on the two limits": "They are lower bounds, since a guest's own compounds with the host's elements may form first, which can raise them by several eV.", "Mo-rich, with C from graphite": {"HSE06": 4.29, "r²SCAN+rVV10": 4.38, "rev-vdW-DF2": 4.17}, "Te-rich, with C from graphite": {"HSE06": 5.29, "r²SCAN+rVV10": 5.04, "rev-vdW-DF2": 4.7}}, "energy_to_part_it_into_its_two_neutral_defects_eV": {"HSE06": 0.03, "r²SCAN+rVV10": 0.04, "rev-vdW-DF2": 0.04}, "charge_with_the_Fermi_level_at_mid_gap": {"HSE06": "0", "screened hybrid": "0", "r²SCAN+rVV10": "0", "rev-vdW-DF2": "0"}, "charges_stable_within_the_gap": {"HSE06": [0, -1], "screened hybrid": [1, 0, -1]}, "charge_transition_levels": [{"transition": "(+1/0)", "from_the_vacuum_eV": {"HSE06": -5.22, "screened hybrid": -5.2, "r²SCAN+rVV10": -5.23, "rev-vdW-DF2": -5.28, "r²SCAN+rVV10 with spin–orbit coupling": -5.2}, "above_the_valence_band_eV": {"HSE06": 0.0, "screened hybrid": 0.2, "r²SCAN+rVV10": -0.15, "rev-vdW-DF2": -0.2, "r²SCAN+rVV10 with spin–orbit coupling": -0.25}, "below_the_conduction_band_eV": {"HSE06": 1.57, "screened hybrid": 1.7, "r²SCAN+rVV10": 1.32, "rev-vdW-DF2": 1.31, "r²SCAN+rVV10 with spin–orbit coupling": 1.29}}, {"transition": "(0/-1)", "from_the_vacuum_eV": {"HSE06": -4.3, "screened hybrid": -4.26, "r²SCAN+rVV10": -4.3, "rev-vdW-DF2": -4.3, "r²SCAN+rVV10 with spin–orbit coupling": -4.28}, "above_the_valence_band_eV": {"HSE06": 0.92, "screened hybrid": 1.14, "r²SCAN+rVV10": 0.78, "rev-vdW-DF2": 0.78, "r²SCAN+rVV10 with spin–orbit coupling": 0.66}, "below_the_conduction_band_eV": {"HSE06": 0.65, "screened hybrid": 0.76, "r²SCAN+rVV10": 0.4, "rev-vdW-DF2": 0.32, "r²SCAN+rVV10 with spin–orbit coupling": 0.37}}, {"transition": "(-1/-2)", "from_the_vacuum_eV": {"HSE06": -3.58, "screened hybrid": -3.56, "r²SCAN+rVV10": -3.62, "rev-vdW-DF2": -3.69, "r²SCAN+rVV10 with spin–orbit coupling": -3.6}, "above_the_valence_band_eV": {"HSE06": 1.63, "screened hybrid": 1.84, "r²SCAN+rVV10": 1.46, "rev-vdW-DF2": 1.39, "r²SCAN+rVV10 with spin–orbit coupling": 1.35}, "below_the_conduction_band_eV": {"HSE06": -0.06, "screened hybrid": 0.06, "r²SCAN+rVV10": -0.28, "rev-vdW-DF2": -0.28, "r²SCAN+rVV10 with spin–orbit coupling": -0.31}, "notes_on_the_results": {"caution": ["In HSE06 and the screened hybrid the perfect sheet's own level for trapped electrons is deeper than this one or within 0.2 eV of it, so in this step the defect holds them little better, if at all."]}}], "agreement_of_the_methods": "HSE06, r²SCAN+rVV10 and rev-vdW-DF2 agree on the sign of the formation energy from the elements, and span 0.59 eV, or 11% of the largest. HSE06, screened hybrid, r²SCAN+rVV10 and rev-vdW-DF2 agree on its charge at mid-gap. From the vacuum, the 4 functionals' (+1/0) levels span 0.08 eV, or 5% of HSE06's gap. From the vacuum, the 4 functionals' (0/-1) levels span 0.04 eV, or 3% of HSE06's gap. From the vacuum, the 4 functionals' (-1/-2) levels span 0.13 eV, or 8% of HSE06's gap.", "states": [{"charge": 1, "method": "HSE06", "net_spin_μB": 1, "structure": "One C lies 1.34 Å inwards and 0.09 Å sideways from a site of Te, with 3 Mo at 1.98, 2.04 and 2.06 Å and 1 Te at 2.46 Å. A site of Te is empty, and around it Mo–Mo is 3.12, 3.20 and 3.33 Å, against 3.51 Å in the perfect sheet. The two sites are 3.52 Å apart, in one plane of atoms. Of the host's atoms, these have drawn together: Mo–Mo from 3.51 to 3.12 Å. The sheet bends by 0.2 Å across the cell.", "largest_moments_μB": ["Mo 0.44", "Mo 0.25", "Mo 0.20", "Mo -0.13", "Mo 0.10", "Mo 0.09"], "Bader_charges_e": ["C -1.05"], "one_electron_levels_in_the_gap_eV": {"HSE06": ["1.01: up, empty, 63% on Mo, 31% on Te, 6% on C", "1.29: up, empty, 76% on Mo, 22% on Te", "1.37: up, empty, 75% on Mo, 22% on Te", "1.43: up, empty, 79% on Mo, 20% on Te", "1.53: up, empty, 64% on Mo, 30% on Te, 5% on C", "0.52: down, empty, 67% on Mo, 27% on Te, 6% on C", "1.10: down, empty, 57% on Mo, 34% on Te, 10% on C", "1.31: down, empty, 73% on Mo, 26% on Te"], "r²SCAN+rVV10 with spin–orbit coupling": ["0.10: empty", "0.54: empty", "0.59: empty", "0.82 (×2): empty", "0.90: empty", "1.03: empty"]}, "charge_correction_eV": 0.64, "nearest_atoms": ["C 0.53 -1.03 0.28", "Mo 0.61 -2.95 -0.20", "Mo -1.01 0.17 -0.31", "Mo 2.22 0.01 -0.26", "Te 0.59 -1.00 -2.18", "Mo 0.43 2.94 -0.27", "Mo -2.77 3.00 -0.22", "Te 2.04 1.91 1.63", "Te -2.60 -0.81 1.62", "Te 0.53 4.90 1.63", "Te -4.47 2.07 1.68", "Te 3.95 -0.98 1.63", "Te -1.07 -3.93 1.70", "Te -2.83 4.96 1.66", "Te 2.31 -3.96 1.67", "Mo -2.83 -2.96 -0.08", "Te -1.19 2.08 -2.19", "Te -2.86 -0.97 -1.93", "Te -1.17 -4.08 -1.89", "Mo 4.10 -3.03 -0.10"], "next_states_found": [{"higher_by_eV": {"HSE06": 0.09}, "net_spin_μB": 1, "structure": "One Mo lies 0.12 Å from the sheet's middle plane, with 1 C at 2.09 Å, 2 Mo at 2.61 and 2.70 Å and 6 Te at 2.71 (×2), 2.76 (×2), 2.87 and 2.89 Å. One Te lies 1.24 Å sideways from a site of Mo, with 3 Mo at 2.55 (×2) and 2.77 Å. From it, that site's other neighbours are 3 Te at 3.43, 3.58 and 3.69 Å. One C lies 1.27 Å inwards and 0.36 Å sideways from a site of Te, with 3 Mo at 1.94, 2.06 and 2.09 Å and 1 Te at 2.55 Å. A site of Te is empty, and around it Mo–Mo is 2.89 Å, against 3.51 Å in the perfect sheet. A site of Te is empty, and around it Mo–Mo is 2.89 Å, against 3.51 Å in the perfect sheet. Of the host's atoms, these have drawn together: Mo–Mo from 3.51 to 2.89 Å, Mo–Mo from 3.51 to 3.10 Å and Mo–Mo from 3.51 to 3.12 Å."}, {"higher_by_eV": {"HSE06": 0.3}, "net_spin_μB": 3, "structure": "One C lies 1.35 Å inwards from a site of Te, with 3 Mo at 1.99, 2.03 and 2.06 Å and 1 Te at 2.48 Å. A site of Te is empty, and around it Mo–Mo is 3.53, 3.70 and 3.78 Å, against 3.51 Å in the perfect sheet. The two sites are 3.52 Å apart, in one plane of atoms. The sheet bends by 0.2 Å across the cell."}]}, {"charge": 0, "method": "HSE06", "net_spin_μB": 0, "structure": "One C lies 1.26 Å inwards and 0.08 Å sideways from a site of Te, with 3 Mo at 2.01 and 2.03 (×2) Å. A site of Te is empty, and around it Mo–Mo is 3.20 (×2) and 3.37 Å, against 3.51 Å in the perfect sheet. The two sites are 3.51 Å apart, in one plane of atoms. The sheet bends by 0.2 Å across the cell.", "Bader_charges_e": ["C -1.02"], "one_electron_levels_in_the_gap_eV": {"HSE06": ["0.02: filled, 73% on Mo, 24% on Te", "1.05: empty, 55% on Mo, 34% on Te, 10% on C", "1.42: empty, 73% on Mo, 26% on Te"], "r²SCAN+rVV10 with spin–orbit coupling": ["0.57 (×2): empty", "0.90 (×2): empty"]}, "nearest_atoms": ["C 0.54 -0.98 0.34", "Mo 2.22 -0.07 -0.29", "Mo 0.58 -2.93 -0.22", "Mo -1.03 0.08 -0.37", "Te 0.59 -1.05 -2.23", "Mo 0.42 2.94 -0.26", "Mo -2.77 2.96 -0.23", "Te 2.03 1.86 1.60", "Te -2.61 -0.84 1.61", "Te -4.47 2.03 1.66", "Te 0.52 4.88 1.64", "Te 3.94 -1.00 1.63", "Te -1.08 -3.93 1.68", "Te -2.83 4.92 1.65", "Te 2.29 -3.96 1.64", "Mo -2.85 -2.98 -0.10", "Te -1.19 2.05 -2.19", "Te -2.88 -1.01 -1.98", "Mo 4.11 -3.04 -0.11"], "next_states_found": [{"higher_by_eV": {"HSE06": 0.28}, "net_spin_μB": 2, "structure": "One C lies 1.12 Å inwards from a site of Te, with 3 Mo at 1.95, 2.01 and 2.03 Å. A site of Te is empty, and around it Mo–Mo is 3.44 (×2) and 3.76 Å, against 3.51 Å in the perfect sheet. The two sites are 3.51 Å apart, in one plane of atoms. Of the host's atoms, these have drawn together: Mo–Mo from 3.51 to 3.13 Å. The sheet bends by 0.2 Å across the cell."}]}, {"charge": -1, "method": "HSE06", "net_spin_μB": 1, "structure": "One C lies 1.11 Å inwards and 0.06 Å sideways from a site of Te, with 3 Mo at 1.96, 2.02 and 2.04 Å. A site of Te is empty, and around it Mo–Mo is 3.26 (×2) and 3.58 Å, against 3.51 Å in the perfect sheet. The two sites are 3.52 Å apart, in one plane of atoms. Of the host's atoms, these have drawn together: Mo–Mo from 3.51 to 3.14 Å. The sheet bends by 0.2 Å across the cell.", "largest_moments_μB": ["Mo 0.92", "Mo -0.57", "Mo 0.41", "Mo -0.14", "Mo 0.12", "C 0.09", "Mo 0.06"], "Bader_charges_e": ["C -1.04"], "one_electron_levels_in_the_gap_eV": {"HSE06": ["0.04: up, filled, 73% on Mo, 25% on Te", "0.33: up, filled, 59% on Mo, 33% on Te, 8% on C", "1.44: up, empty, 60% on Mo, 32% on Te, 8% on C", "0.10: down, filled, 68% on Mo, 28% on Te", "1.11: down, empty, 52% on Mo, 35% on Te, 13% on C"], "r²SCAN+rVV10 with spin–orbit coupling": ["0.29: filled", "0.66: empty", "0.99: empty"]}, "charge_correction_eV": 0.65, "nearest_atoms": ["C 0.86 -1.50 0.49", "Mo -0.64 -0.54 -0.34", "Mo 2.50 -0.61 -0.29", "Mo 0.89 -3.40 -0.22", "Mo 0.75 2.42 -0.23", "Mo -2.50 2.51 -0.21", "Te 0.90 -1.59 -2.29", "Te 2.38 1.33 1.61", "Te -2.35 -1.39 1.58", "Te 0.82 4.37 1.66", "Te 4.23 -1.52 1.63", "Te -4.21 1.51 1.67", "Te -0.78 -4.44 1.68", "Te 2.59 -4.47 1.64", "Te -2.54 4.43 1.69", "Te -0.89 1.50 -2.11", "Mo -2.58 -3.53 -0.09", "Mo 4.41 -3.57 -0.11"], "next_states_found": [{"higher_by_eV": {"HSE06": 0.11}, "net_spin_μB": 1, "structure": "One C lies 1.24 Å inwards from a site of Te, with 3 Mo at 2.02 Å. A site of Te is empty, and around it Mo–Mo is 3.42, 3.53 and 3.60 Å, against 3.51 Å in the perfect sheet. The two sites are 3.51 Å apart, in one plane of atoms. The sheet bends by 0.2 Å across the cell. Its moments are opposed (a broken-symmetry state), so this isn't a true gap between multiplets."}, {"higher_by_eV": {"HSE06": 0.18}, "net_spin_μB": 3, "structure": "One C lies 1.13 Å inwards from a site of Te, with 3 Mo at 1.96, 2.01 and 2.03 Å. A site of Te is empty, and around it Mo–Mo is 3.67 (×2) and 3.84 Å, against 3.51 Å in the perfect sheet. The two sites are 3.52 Å apart, in one plane of atoms. The sheet bends by 0.2 Å across the cell."}]}, {"charge": -2, "method": "HSE06", "net_spin_μB": 0, "structure": "One C lies 1.02 Å inwards and 0.05 Å sideways from a site of Te, with 3 Mo at 1.92, 2.02 and 2.04 Å. A site of Te is empty, and around it Mo–Mo is 3.29, 3.31 and 3.70 Å, against 3.51 Å in the perfect sheet. The two sites are 3.51 Å apart, in one plane of atoms. Of the host's atoms, these have drawn together: Mo–Mo from 3.51 to 3.06 Å and Mo–Mo from 3.51 to 3.12 Å. The sheet bends by 0.2 Å across the cell.", "largest_moments_μB": ["Mo 0.92", "Mo -0.75", "Mo -0.50", "Mo 0.46", "Mo 0.14", "C -0.11", "Mo -0.09"], "Bader_charges_e": ["C -1.06"], "one_electron_levels_in_the_gap_eV": {"HSE06": ["0.13: up, filled, 70% on Mo, 29% on Te", "0.43: up, filled, 60% on Mo, 32% on Te, 8% on C", "0.10: down, filled, 73% on Mo, 26% on Te", "0.19: down, filled, 68% on Mo, 28% on Te", "0.60: down, filled, 55% on Mo, 33% on Te, 11% on C", "1.52: down, empty, 79% on Mo, 21% on Te"], "r²SCAN+rVV10 with spin–orbit coupling": ["0.09 (×2): filled", "0.47 (×2): filled"]}, "charge_correction_eV": 2.62, "nearest_atoms": ["C 0.88 -1.49 0.59", "Mo -0.57 -0.61 -0.31", "Mo 2.49 -0.63 -0.29", "Mo 0.88 -3.37 -0.22", "Mo 0.74 2.43 -0.22", "Mo -2.55 2.51 -0.19", "Te 0.90 -1.60 -2.33", "Te 2.40 1.32 1.60", "Te -2.39 -1.38 1.55", "Te -0.79 -4.43 1.67", "Te 0.81 4.37 1.67", "Te 4.22 -1.52 1.63", "Te -4.25 1.51 1.68", "Te 2.56 -4.47 1.64", "Te -2.56 4.43 1.70", "Te -0.91 1.46 -2.06", "Mo -2.60 -3.55 -0.09", "Mo 4.40 -3.57 -0.11"], "next_states_found": [{"higher_by_eV": {"HSE06": 0.05}, "net_spin_μB": 0, "structure": "One C lies 1.03 Å inwards and 0.07 Å sideways from a site of Te, with 3 Mo at 1.92, 2.02 and 2.05 Å. A site of Te is empty, and around it Mo–Mo is 3.17, 3.22 and 3.62 Å, against 3.51 Å in the perfect sheet. The two sites are 3.51 Å apart, in one plane of atoms. Of the host's atoms, these have drawn together: Mo–Mo from 3.51 to 3.05 Å and Mo–Mo from 3.51 to 3.14 Å. The sheet bends by 0.2 Å across the cell."}, {"higher_by_eV": {"HSE06": 0.12}, "net_spin_μB": 2, "structure": "One C lies 1.05 Å inwards from a site of Te, with 3 Mo at 1.97 and 2.02 (×2) Å. A site of Te is empty, and around it Mo–Mo is 3.48, 3.58 and 3.75 Å, against 3.51 Å in the perfect sheet. The two sites are 3.51 Å apart, in one plane of atoms. Of the host's atoms, these have drawn together: Mo–Mo from 3.51 to 3.11 Å and Mo–Mo from 3.51 to 3.16 Å. The sheet bends by 0.2 Å across the cell. Its moments are opposed (a broken-symmetry state), so this isn't a true gap between multiplets."}]}], "lowest_neutral_shapes_of_the_search": [{"method": "r²SCAN+rVV10, roughly, in the small cell", "above_the_lowest_eV": 0.0, "net_spin_μB": 0, "structure": "One C lies 1.17 Å inwards and 0.05 Å sideways from a site of Te, with 3 Mo at 2.02 (×2) and 2.04 Å. A site of Te is empty, and around it Mo–Mo is 3.24, 3.29 and 3.48 Å, against 3.54 Å in the perfect sheet. The two sites are 3.54 Å apart, in one plane of atoms."}, {"method": "r²SCAN+rVV10, roughly, in the small cell", "above_the_lowest_eV": 0.31, "net_spin_μB": 2, "structure": "One Mo lies 0.07 Å from the sheet's middle plane, with 1 C at 2.08 Å, 2 Mo at 2.65 and 2.74 Å and 6 Te at 2.72, 2.74, 2.77, 2.80, 2.87 and 2.89 Å. One Te lies 0.09 Å along the normal and 1.29 Å sideways from a site of Mo, with 3 Mo at 2.58 (×2) and 2.80 Å. From it, that site's other neighbours are 3 Te at 3.45, 3.62 and 3.74 Å. One C lies 1.23 Å inwards and 0.35 Å sideways from a site of Te, with 3 Mo at 1.99, 2.06 and 2.08 Å and 1 Te at 2.56 Å. A site of Te is empty, and around it Mo–Mo is 2.87 Å, against 3.54 Å in the perfect sheet. A site of Te is empty, and around it Mo–Mo is 2.87 Å, against 3.54 Å in the perfect sheet. Of the host's atoms, these have drawn together: Mo–Mo from 3.54 to 2.87 Å, Mo–Mo from 3.54 to 3.15 Å and Mo–Mo from 3.54 to 3.19 Å."}, {"method": "r²SCAN+rVV10, roughly, in the small cell", "above_the_lowest_eV": 0.32, "net_spin_μB": 2, "structure": "One Mo lies 0.06 Å from the sheet's middle plane, with 1 C at 2.06 Å, 2 Mo at 2.62 and 2.75 Å and 6 Te at 2.73 (×2), 2.75, 2.91, 2.93 and 2.95 Å. One Te lies 0.07 Å from the sheet's middle plane, with 3 Mo at 2.59, 2.61 and 2.91 Å. One C lies 1.16 Å inwards and 0.33 Å sideways from a site of Te, with 3 Mo at 1.96 and 2.06 (×2) Å. A site of Mo is empty, and around it Te–Te is 3.62 and 3.90 Å, against 3.54 and 3.59 Å in the perfect sheet. A site of Te is empty, and around it Mo–Mo is 3.85 Å, against 3.54 Å in the perfect sheet. A site of Te is empty, and around it Mo–Mo is 3.85 Å, against 3.54 Å in the perfect sheet. Of the host's atoms, these have drawn together: Mo–Mo from 3.54 to 3.19 Å."}, {"method": "r²SCAN+rVV10, roughly, in the small cell", "above_the_lowest_eV": 0.57, "net_spin_μB": 4, "structure": "One C lies 0.99 Å inwards and 0.05 Å sideways from a site of Te, with 3 Mo at 1.95, 2.00 and 2.06 Å. A site of Te is empty, and around it Mo–Mo is 3.69, 3.83 and 4.02 Å, against 3.54 Å in the perfect sheet. The two sites are 3.54 Å apart, in one plane of atoms. Of the host's atoms, these have drawn together: Mo–Mo from 3.54 to 3.07 Å and Mo–Mo from 3.54 to 3.13 Å."}], "run_times": ["r²SCAN+rVV10 single point in our DFT code (36 atoms): 14 s on 4 vCPUs (AMD EPYC).", "r²SCAN+rVV10 rough relaxations of the search, up to eight in turn, in our DFT code, 24 runs (35 atoms): 49 to 1,438 s each on 4 vCPUs (AMD EPYC 9755).", "relaxations with a learned potential, and not DFT (35 atoms): 6 s on one shared H100.", "relaxations with the learned potential PET-MAD, and not DFT (35 atoms): 79 s on 16 vCPUs (AMD EPYC).", "r²SCAN+rVV10 single point in our DFT code, 7 runs (107 to 108 atoms): 43 to 248 s each on 16 vCPUs (AMD EPYC, AMD EPYC 9755, Intel Xeon 6975P-C, Intel Xeon Platinum 8488C).", "r²SCAN+rVV10 relaxation in our DFT code, 15 runs (107 atoms): 159 to 519 s each on 16 vCPUs (AMD EPYC 9755, Intel Xeon 6975P-C).", "HSE06 single point in our DFT code (108 atoms): 14 s on one H100.", "HSE06 relaxation in our DFT code, 16 runs (107 atoms): 13 to 54 s each on one H100.", "HSE06 search for a lower electronic state in our DFT code, 6 runs (107 atoms): 55 to 96 s each on one H100.", "r²SCAN+rVV10 search for a lower electronic state in our DFT code, 5 runs (107 atoms): 629 to 1,457 s each on 16 vCPUs (AMD EPYC 9755, Intel Xeon 6975P-C).", "screened hybrid single point in our DFT code (108 atoms): 31 s on one H200.", "screened hybrid single point with a search for a lower electronic state in our DFT code, 5 runs (107 atoms): 57 to 183 s each on one H100.", "rev-vdW-DF2 single point in our DFT code (108 atoms): 26 s on 16 vCPUs (AMD EPYC).", "rev-vdW-DF2 relaxation with a search for a lower electronic state in our DFT code, 5 runs (107 atoms): 130 to 429 s each on 16 vCPUs (AMD EPYC 9755, Intel Xeon 6975P-C).", "r²SCAN+rVV10 spin–orbit single point in our DFT code (108 atoms): 15 s on one H200.", "r²SCAN+rVV10 spin–orbit single point with a search for a lower electronic state in our DFT code, 5 runs (107 atoms): 23 to 62 s each on one H100."]}